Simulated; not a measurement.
{"material": "amorphous Sn₃₈Ga₃₃Zn₂₉ oxide", "family": "amorphous oxide semiconductors", "design": {"base": "Ga", "second": "Sn", "second_percent": 38, "third": "Zn", "third_percent": 29, "fourth": null, "fourth_percent": 0}, "nominal_atomic_percent": {"Ga": 12.97, "O": 60.71, "Sn": 14.93, "Zn": 11.39}, "method": "One cell of this glass, which learned potentials quenched from the melt and DFT then relaxed. One cell's values scatter about the glass's. Springs kept the hot anions from pairing. So fast a quench leaves more disorder than a real glass has, and the composition may really crystallise or unmix. VASP then calculated the cells in r²SCAN+rVV10 at one k-point, without spin. A cell counts as relaxed if no force is over 0.15 eV/Å. A learned potential proposes how the ions follow a strain or a field, and directions in which it slides are pinned. That can leave one cell's modulus a fifth too high. The moduli are Voigt's averages, an upper bound. Neighbours are counted within 1.32 times the cation's usual distance to its three nearest anions, and their means are over the cations. The mean bond length averages each kind of bond's median. The formation energy is from the elements' crystals and molecules, whose runs had their own cutoff and k-meshes, with no correction. The electrons' responses are plain r²SCAN's. ε∞ is from our DFT code, by perturbation theory on a 3×3×3 mesh, with the cells as VASP had relaxed them. The ions' part of κ is VASP's, with Born charges from a finite field at one k-point. The spectrum is VASP's, of independent electrons on a 3×3×3 mesh, with the empty bands raised by HSE06's shift. Tauc's line is fitted where α is 30,000 to 200,000 per cm, and no gap is given where it ends well below the cells' lowest transitions. The index is at 633 nm, from our DFT code's ε∞, with that spectrum's dispersion.", "check_against_measurements": {"summary": "Against measurements on dense films and bulk glasses of oxides and oxynitrides, this method's mean error, and its root-mean-square error in a change, were: density 1% low and 5% (45 cases); Young's modulus 18% low and 21% (29 cases); index 1% high and 3% (34 cases); dielectric constant κ 3% low and 37% (76 cases); Tauc gap 13% low and 23% (31 cases, and 1 with no value). Over amorphous materials of all sorts, they were 1% high and 2% for 50 bond lengths, and 1% high and 13% for 53 coordination numbers. No formation energy or thermal conductivity was compared. Those cases had ε∞ from VASP's finite field at one k-point, so the index and κ with our DFT code's ε∞ haven't been compared with measurements.", "properties": {"density": {"bar": "met", "least_change_taken_as_resolved": "12%"}, "Young's modulus": {"bar": "missed, with an error in a change of 21% (23% among films), against a bar of 11% and 64% for predicting no change", "least_change_taken_as_resolved": "26%"}, "refractive index": {"bar": "missed, with an error in a change of 4.1% among films, against a bar of 3.5% and 19% for predicting no change", "least_change_taken_as_resolved": "7%"}, "dielectric constant κ": {"bar": "missed, with an error in a change of 37% (45% among films), against a bar of 15% and 90% for predicting no change", "least_change_taken_as_resolved": "57%"}, "mean bond length": {"bar": "missed, with an error in a change of 2.7% among films, against a bar of 2% and 22% for predicting no change", "least_change_taken_as_resolved": "4%"}, "mean coordination number": {"bar": "missed, with an error in a change of 13% (15% among films), against a bar of 10% and 69% for predicting no change", "least_change_taken_as_resolved": "17%"}}}, "atoms_in_the_cell": {"Ga": 12, "O": 59, "Sn": 15, "Zn": 11}, "density_g_per_cm3": 6.022, "youngs_modulus_gpa": 102.173, "mean_coordination": 5.053, "mean_bond_length_angstrom": 1.998, "formation_energy_ev_per_atom": -1.79, "static_dielectric_constant": 14.654, "refractive_index": 2.073, "bulk_modulus_gpa": 108.975, "shear_modulus_gpa": 38.018, "electronic_dielectric_constant": 4.106, "hse06_gap_between_levels_at_gamma_ev": 2.492, "failures": [], "structure_from_the_learned_potential": {"cubic_cell_side_angstrom": 10.588, "positions_angstrom": {"Ga": [[9.889, 4.5, 4.842], [0.764, 9.225, 0.198], [1.921, 1.718, 10.275], [4.951, 2.805, 10.538], [3.997, 7.814, 1.876], [3.954, 6.079, 7.387], [7.139, 9.792, 5.269], [4.765, 0.218, 3.637], [6.417, 4.071, 7.987], [4.545, 3.106, 5.776], [7.205, 7.884, 2.705], [3.395, 9.043, 9.128]], "O": [[6.87, 4.135, 3.396], [8.394, 1.333, 7.9], [5.539, 6.591, 6.035], [4.548, 0.053, 8.949], [5.33, 9.619, 4.92], [7.822, 8.273, 4.444], [2.562, 5.403, 8.705], [7.379, 9.346, 1.621], [0.543, 0.966, 4.639], [8.446, 6.546, 2.315], [0.345, 9.991, 1.942], [9.751, 6.525, 9.768], [3.913, 3.042, 4.027], [6.988, 9.678, 7.101], [0.152, 2.188, 10.418], [0.053, 6.222, 3.909], [5.303, 5.337, 8.574], [0.171, 4.698, 8.335], [5.45, 4.161, 1.125], [8.637, 5.616, 5.742], [8.377, 0.481, 4.899], [9.548, 9.367, 10.295], [2.688, 9.736, 7.265], [0.345, 2.212, 7.51], [2.091, 10.447, 10.212], [10.185, 9.916, 7.167], [4.419, 7.714, 8.277], [2.943, 0.614, 3.733], [6.741, 6.646, 0.382], [4.428, 8.539, 0.107], [2.692, 2.155, 6.142], [1.045, 4.055, 5.356], [0.749, 8.613, 4.918], [2.604, 7.128, 6.221], [9.001, 2.885, 5.452], [5.384, 1.415, 1.042], [5.496, 7.167, 2.91], [4.666, 9.673, 2.226], [2.962, 5.425, 3.428], [8.167, 4.285, 8.331], [6.142, 1.47, 3.696], [5.881, 2.583, 8.989], [7.077, 10.309, 9.723], [8.565, 3.95, 0.512], [6.213, 3.74, 6.179], [8.908, 1.575, 2.123], [5.111, 1.396, 6.637], [7.911, 7.545, 8.286], [2.709, 2.375, 8.713], [3.498, 4.459, 6.558], [1.606, 8.15, 9.017], [1.424, 2.996, 2.471], [3.153, 2.977, 0.518], [3.49, 6.235, 0.817], [9.417, 3.904, 3.165], [10.392, 7.097, 6.798], [0.804, 4.929, 0.905], [1.028, 7.515, 0.889], [2.728, 8.227, 3.272]], "Sn": [[10.133, 3.155, 1.469], [1.113, 8.556, 7.008], [1.13, 6.216, 9.816], [1.405, 9.935, 3.578], [2.677, 4.575, 1.679], [9.134, 5.954, 7.885], [1.897, 6.724, 4.424], [3.375, 0.93, 7.524], [8.017, 2.275, 3.801], [6.446, 0.793, 8.131], [1.961, 2.438, 4.301], [9.767, 1.15, 6.294], [5.727, 10.108, 0.585], [1.73, 3.787, 7.397], [7.279, 5.044, 1.506]], "Zn": [[6.197, 7.84, 7.504], [9.535, 2.903, 8.804], [9.005, 10.437, 1.314], [8.73, 9.586, 8.46], [10.348, 6.494, 1.939], [6.776, 5.273, 5.143], [9.431, 7.42, 5.055], [5.003, 6.493, 10.083], [5.311, 2.968, 2.712], [4.935, 7.759, 4.692], [8.272, 7.675, 10.329]]}}, "structure_relaxed_by_dft": {"cubic_cell_side_angstrom": 10.568, "positions_angstrom": {"Ga": [[9.867, 4.508, 4.85], [0.762, 9.216, 0.204], [1.915, 1.719, 10.247], [4.927, 2.818, 10.48], [3.975, 7.795, 1.875], [3.961, 6.064, 7.367], [7.108, 9.786, 5.254], [4.741, 0.229, 3.647], [6.42, 4.054, 7.937], [4.547, 3.093, 5.729], [7.174, 7.869, 2.706], [3.393, 9.025, 9.107]], "O": [[6.845, 4.131, 3.377], [8.384, 1.33, 7.889], [5.523, 6.579, 6.021], [4.545, 0.06, 8.937], [5.29, 9.601, 4.933], [7.803, 8.268, 4.437], [2.57, 5.389, 8.686], [7.351, 9.334, 1.622], [0.527, 0.963, 4.638], [8.427, 6.535, 2.316], [0.337, 9.991, 1.941], [9.755, 6.521, 9.764], [3.902, 3.016, 3.976], [6.98, 9.654, 7.09], [0.144, 2.19, 10.393], [0.042, 6.212, 3.901], [5.297, 5.303, 8.56], [0.184, 4.685, 8.324], [5.428, 4.171, 1.097], [8.607, 5.62, 5.745], [8.362, 0.49, 4.9], [9.527, 9.351, 10.281], [2.688, 9.722, 7.243], [0.369, 2.2, 7.505], [2.1, 10.429, 10.199], [10.178, 9.897, 7.169], [4.426, 7.696, 8.265], [2.915, 0.605, 3.727], [6.727, 6.64, 0.377], [4.415, 8.519, 0.109], [2.692, 2.142, 6.115], [1.057, 4.072, 5.346], [0.728, 8.597, 4.92], [2.616, 7.123, 6.212], [8.996, 2.889, 5.465], [5.382, 1.434, 1.023], [5.469, 7.135, 2.912], [4.649, 9.659, 2.232], [2.966, 5.408, 3.433], [8.164, 4.271, 8.319], [6.14, 1.46, 3.695], [5.881, 2.57, 8.949], [7.063, 10.285, 9.714], [8.548, 3.954, 0.506], [6.225, 3.72, 6.127], [8.881, 1.578, 2.119], [5.121, 1.38, 6.607], [7.911, 7.529, 8.279], [2.733, 2.379, 8.692], [3.5, 4.445, 6.527], [1.606, 8.131, 9.001], [1.404, 2.978, 2.46], [3.137, 2.975, 0.512], [3.458, 6.219, 0.8], [9.395, 3.894, 3.17], [10.393, 7.066, 6.784], [0.802, 4.918, 0.914], [1.043, 7.513, 0.912], [2.721, 8.199, 3.293]], "Sn": [[10.105, 3.15, 1.468], [1.113, 8.539, 7.0], [1.156, 6.207, 9.821], [1.386, 9.909, 3.582], [2.677, 4.559, 1.687], [9.133, 5.94, 7.885], [1.885, 6.686, 4.435], [3.388, 0.93, 7.499], [8.008, 2.282, 3.811], [6.443, 0.779, 8.117], [1.943, 2.429, 4.286], [9.753, 1.147, 6.298], [5.704, 10.094, 0.588], [1.738, 3.781, 7.38], [7.253, 5.04, 1.502]], "Zn": [[6.199, 7.823, 7.483], [9.524, 2.894, 8.805], [8.968, 10.425, 1.304], [8.715, 9.556, 8.447], [10.324, 6.485, 1.936], [6.749, 5.284, 5.106], [9.402, 7.418, 5.056], [4.992, 6.475, 10.059], [5.308, 2.93, 2.658], [4.869, 7.748, 4.69], [8.264, 7.667, 10.327]]}}, "run_times": ["r²SCAN response to a field in our DFT code, 4 runs (97 to 104 atoms): 27 to 31 s each on one H100."]}